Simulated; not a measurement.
{"step": "CH3C(CH2)CH3* → CH3C(CH)CH3* + H*", "face": "Al₃Ti(110)", "about": "Part of a network of reactions for the thermal atomic layer deposition of Al3Ti on itself. The slab was cut from the crystal at rev-vdW-DF2's lattice (a = 3.833, c = 8.610 Å), and is 8.1 Å thick, with its lowest 57% of atoms held and Al outermost. In rev-vdW-DF2 it had the lowest surface energy of 23 endings of 9 low-index faces that aren't polar, each in its smallest cell, at chemical potentials midway between those of the film's equilibria with its two neighbouring solids. In rev-vdW-DF2's tests of this slab with Cl, CO and an adatom, a finer k-mesh than the energies' moved an energy of adsorption by up to 0.03 eV (1.9%), a wider cell (where the site was the same) by 0.007 eV (0.5%), and more held layers by 0.07 eV (4.5%), where the percentages are of those energies' mean size.", "method": "Plane-wave PAW DFT in our DFT code. rev-vdW-DF2 made the structures and vibrations, from starts that learned potentials proposed, and r²SCAN+rVV10, optB88-vdW and RPBE are single points on those structures. optB88-vdW is close kin to rev-vdW-DF2, so their agreement shows little, and RPBE has no dispersion, so it binds large fragments too weakly. A star marks what is adsorbed. Each fragment is alone in its cell on a clean face, where a film that grows is crowded and rough. Energies are electronic, with no zero-point energy unless they say so. The slab is Al66Ti18, with its lowest 48 atoms held, in a cell of 1.40 nm² by 27.5 Å, with a dipole correction. Its k-mesh is 2×2 shifted for structures and 3×3 shifted for energies, which are extrapolated from a Gaussian smearing of 0.2 eV. Each energy had a search for lower electronic states. rev-vdW-DF2's also tested for a magnet, and the other methods have spin only where it found one. Wavenumbers are with the slab held still, so by the reduced mass the stretch of a bond to one of its atoms is too low, by up to about half where that atom is much the lighter. Reactants and products are each at their lowest found, and apart, from runs that aren't among those timed here. Free molecules and solids were relaxed in rev-vdW-DF2 too, in cells and meshes of their own, and each method has one cutoff for them and the slab. Atoms count as bonded within 1.22 times the sum of their covalent radii plus 0.1 Å, and hollows of different stacking aren't told apart.", "search": "The learned potential PET-MAD began 18 scans and 40 guesses with the bonds half made, and refined the lowest, which it also tried at 24 other places. Another learned potential climbed from 32 copies of the lowest tops. DFT tried 3 of the lowest paths, and a lower one may exist. Moves between sites and conformers are taken to be faster than the step. One calculator jumped between all these structures, which is the likely cause of any warning on its trajectory's energy.", "known_errors": ["Against 15 barriers of small molecules on Ru, Rh, Ir and NiAl, derived from measurements (three are those of functionals that match molecular beams, one of them RPBE), the mean absolute error was 0.41 eV (46% of the mean size) in rev-vdW-DF2, 0.50 (55%) in r²SCAN+rVV10, 0.35 (39%) in optB88-vdW and 0.16 (18%) in RPBE. On average rev-vdW-DF2 put the 7 from the gas 0.56 eV (77%) too low, the 5 splittings on the surface 0.29 eV (31%) too low and the 3 recombinations 0.28 eV (22%) too high. In rev-vdW-DF2, 29 differences between them of over 0.2 eV (0.87 on average) were 58% off, and 86% had the right sign. So rev-vdW-DF2 missed our pass mark (0.2 eV and 25%, with differences under 50% off and 85% right in sign). RPBE met it. Trends between faces are barely tested. No measured case had a halogen, a precursor or a large ligand, or was on Mo or a silicide.", "A random 162 steps were searched again on PET-MAD alone, about three times as hard and from another seed. In rev-vdW-DF2 its top was over 0.1 eV lower (about 14% of a typical barrier) in 24, and that much higher in 11. Only 10 of the lower ones were converged saddles that lead to the products, and those were at most 0.5 eV lower.", "As a test of the program alone, VASP made r²SCAN+rVV10 single points on the same structures for 1099 steps of smaller fragments without spin. Its barriers differed from our DFT code's by a mean 0.004 eV (0.6% of their mean size), and by at most 0.03."], "outcome": "The top is a saddle that was converged on DFT's forces, with a negative curvature along its mode. DFT relaxations from its two sides gave the structures before and after it. Those could stop at 0.05 eV/Å, so either may be a shelf and no true minimum.", "top_above_the_reactants_eV": {"rev-vdW-DF2": 1.09, "r²SCAN+rVV10": 1.23, "optB88-vdW": 1.14, "RPBE": 1.6, "range": "0.51 eV, 40% of their mean size (0.14 eV without RPBE)"}, "top_above_the_free_molecule_eV": {"rev-vdW-DF2": 0.56, "r²SCAN+rVV10": 0.67, "optB88-vdW": 0.56, "RPBE": 1.71, "range": "1.15 eV, 131% of their mean size (0.11 eV without RPBE)", "signs": "agree"}, "reaction_energy_eV": {"rev-vdW-DF2": 0.13, "r²SCAN+rVV10": 0.09, "optB88-vdW": 0.17, "RPBE": 0.52, "range": "0.43 eV, 189% of their mean size (0.08 eV without RPBE)", "signs": "agree"}, "rates": {"about": "By transition-state theory, at kT/h over the highest in free energy of the top and the two sides, with no tunnelling, diffusion or count of equivalent paths. Where two fragments meet, a constant is per site, and is to be multiplied by both coverages. The adsorbate's atoms vibrate harmonically on a rigid slab, with imaginary modes and those under 50 cm⁻¹ raised to that, which understates the entropy of what is loosely bound.", "°C": [200, 300, 400], "forward": {"rev-vdW-DF2_zero_point_change_to_the_top_eV": -0.21, "rev-vdW-DF2_prefactor_over_the_top_at_300_°C_per_s": "1.0e+11", "log10_rate_constant_per_s": {"rev-vdW-DF2": [1.6, 3.3, 4.4], "r²SCAN+rVV10": [0.1, 2.0, 3.3], "optB88-vdW": [1.1, 2.8, 4.1], "RPBE": [-3.8, -1.2, 0.6], "range": [5.4, 4.5, 3.8], "range_without_RPBE": [1.5, 1.3, 1.1]}}, "backward": {"rev-vdW-DF2_zero_point_change_to_the_top_eV": -0.05, "rev-vdW-DF2_prefactor_over_the_top_at_300_°C_per_s": "1.9e+12", "log10_rate_constant_per_s": {"rev-vdW-DF2": [2.5, 4.3, 5.5], "r²SCAN+rVV10": [0.6, 2.7, 4.1], "optB88-vdW": [2.5, 4.2, 5.5], "RPBE": [1.3, 3.3, 4.6], "range": [1.9, 1.6, 1.4], "range_without_RPBE": [1.9, 1.6, 1.4]}}, "from_the_gas": {"about": "Of an ideal gas that is trapped at every collision, and then either leaves or takes this step, on 15 sites a nm².", "collisions_per_site_and_s_at_10_Pa": [11000.0, 9800.0, 9000.0], "log10_chance_per_collision": {"rev-vdW-DF2": [-9.2, -8.4, -7.7], "r²SCAN+rVV10": [-10.4, -9.3, -8.6], "optB88-vdW": [-9.1, -8.3, -7.7], "RPBE": [-21.5, -18.5, -16.3], "range": [12.4, 10.2, 8.6], "range_without_RPBE": [1.3, 1.0, 0.9]}}}, "in_rev-vdW-DF2": {"apart": {"CH3C(CH2)CH3*": "no bond to the slab", "CH3C(CH)CH3*": "C to 2 Al and 1 Ti; H to 1 Ti; C to 1 Al", "H*": "H to 2 Al and 1 Ti"}, "along_the_path": {"before": {"eV_against_the_top_on_the_structures_mesh": -0.96, "parting_C1–H2_Å": 1.13, "bonded": "C to 1 Al (×2)"}, "top": {"eV_against_the_top_on_the_structures_mesh": 0.0, "parting_C1–H2_Å": 1.56, "bonded": "C to 2 Al and 1 Ti; H to 1 Al and 1 Ti; H to 1 Ti; C to 1 Al"}, "after": {"eV_against_the_top_on_the_structures_mesh": -0.87, "parting_C1–H2_Å": 2.72, "bonded": "C to 2 Al; H to 2 Al and 1 Ti"}}, "at_the_top": {"bonds_to_the_slab_Å": {"C1–Al(s)": [2.0, 2.44], "C1–Ti(s)": [2.2], "H2–Ti(s)": [1.81], "H2–Al(s)": [2.0], "H3–Ti(s)": [2.05], "C4–Al(s)": [2.04]}, "own_bonds_Å": {"C1–H3": 1.16, "C1–C4": 1.5, "C4–C5": 1.53, "C4–C9": 1.53}, "bader_charge_e": -1.96, "bader_charges_e": {"C1": -0.97, "C4": -0.49, "C5": 0.02, "C9": 0.01}, "work_function_eV": {"clean": 4.3, "with_it": 4.02}, "d_band_centre_of_the_bonded_atoms_when_clean_eV": 1.23, "largest_move_of_a_slab_atom_Å": 1.04, "wavenumbers_cm-1": "892i 85 121 155 215 236 255 273 343 406 431 534 549 784 923 929 972 974 1032 1113 1177 1191 1343 1363 1414 1428 1434 1444 1523 2330 2884 2889 2947 2956 2981 2991", "structure_Å": "C1 0.00 0.00 0.81; H2 -1.26 0.37 -0.04; H3 0.24 1.12 0.96; C4 -0.73 -0.61 1.96; C5 0.12 -1.41 2.94; H6 0.79 -0.74 3.51; H7 -0.51 -1.95 3.67; H8 0.76 -2.16 2.44; C9 -1.65 0.37 2.70; H10 -2.30 0.93 2.02; H11 -2.29 -0.15 3.43; H12 -1.03 1.10 3.27; Ti(s) 0.02 1.14 -1.08; Al(s) -1.64 -1.80 0.57; Al(s) 1.48 -1.08 0.00; Al(s) -2.71 1.21 -1.14"}}, "notes": ["In RPBE the reactant lies above the free molecule at this structure, so that method's rates here mean little.", "No barrier was sought between the gas and its adsorbed state."], "notes_on_the_results": {"doubts": ["The top moves an atom of the slab by 1.04 Å, so it doesn't simply lie on the face as that was cut."]}, "run_times": ["a search for a fragment's poses with the learned potential PET-MAD (96 atoms): 496 s on 16 vCPUs (AMD EPYC).", "a search for a step's saddles with the learned potential PET-MAD (96 atoms): 1,266 s on 16 vCPUs (AMD EPYC).", "rev-vdW-DF2 search for a saddle and its ends in our DFT code, with the learned potential PET-MAD choosing the steps, 2 runs (96 atoms): 729 to 1,565 s each on 16 vCPUs (Intel Xeon).", "rev-vdW-DF2 relaxation of a slab in our DFT code (84 atoms): 22 s on 16 vCPUs (AMD EPYC).", "rev-vdW-DF2 single point on a slab in our DFT code, with a search for lower electronic states, 3 runs (84 to 96 atoms): 15 to 359 s each on 16 vCPUs (AMD EPYC, Intel Xeon).", "r²SCAN+rVV10 single point on a slab in our DFT code, with a search for lower electronic states, 2 runs (84 to 96 atoms): 85 to 417 s each on 16 vCPUs (AMD EPYC, Intel Xeon).", "optB88-vdW single point on a slab in our DFT code, with a search for lower electronic states, 2 runs (84 to 96 atoms): 29 to 60 s each on 16 vCPUs (AMD EPYC, Intel Xeon).", "RPBE single point on a slab in our DFT code, with a search for lower electronic states, 2 runs (84 to 96 atoms): 21 to 28 s each on 16 vCPUs (AMD EPYC).", "searches for saddles and their ends with a learned potential, and not DFT (96 atoms): 12 s on one shared H100.", "rev-vdW-DF2 force constants of an adsorbate by finite differences in our DFT code, 2 runs (96 atoms): 659 to 811 s each on 16 vCPUs (Intel Xeon)."]}